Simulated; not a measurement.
{"formula": "MgZn3S4", "space_group": "I-42m", "property": "dielectric response", "method": {"name": "r²SCAN perturbation theory, at 0 K", "program": "dft", "known_error": "In our tests against measurements, in r²SCAN, electronic permittivities of main-group and closed-shell compounds were typically 4% too high (65 crystals), and static ones under 20 were 4% off (85, mostly measured at room temperature)."}, "notes": ["The indices and the reflectance, at normal incidence, hold well below the gap and above the vibrations, and the polarisability is by Clausius and Mossotti's relation. A single permittivity is a mean over directions, and the single index and the reflectance follow from the mean electronic permittivity. The principal indices are listed lowest first, and the birefringence is their spread.", "Tensors have x along a and y in the plane of a and b, and a Born tensor is that of the atom at its site's listed position, with a row for each direction of the field. An element's sites are numbered in the structure's order.", "The listed frequencies are harmonic, at Γ and transverse, with each degenerate set given once. Stability away from Γ wasn't calculated.", "The static permittivity is for a cell that keeps its shape, so it leaves out any part from a piezoelectric strain.", "The remaining notes are on the crystal's structure and ground state.", "The gap in r²SCAN is typically 20 to 30% too narrow, by our tests."], "structure": {"cell": {"a": 5.459, "c": 10.907}, "sites": [["Mg", "2a", 0, 0, 0], ["Zn", "2b", 0, 0, 0.5], ["Zn", "4d", 0, 0.5, 0.25], ["S", "8i", 0.2423, 0.2423, 0.3718]], "relaxed_in": "r²SCAN", "starting_structure": "a calculated one from the Alexandria database"}, "values": {"static_permittivity": 7.94, "electronic_permittivity": 4.95, "ionic_permittivity": 2.99, "refractive_index": 2.23, "principal_refractive_indices": [2.225, 2.226, 2.226], "birefringence": 0.001, "reflectance_below_the_gap": 0.144, "electronic_polarisability_Å3_per_formula_unit": 22.1, "static_permittivity_tensor": [[7.96, 0, 0], [0, 7.96, 0], [0, 0, 7.91]], "electronic_permittivity_tensor": [[4.96, 0, 0], [0, 4.96, 0], [0, 0, 4.95]], "born_charges_e": [{"site": "Mg", "mean": 1.95, "tensor": [[1.94, 0, 0], [0, 1.94, 0], [0, 0, 1.97]]}, {"site": "Zn1", "mean": 1.97, "tensor": [[1.84, 0, 0], [0, 1.84, 0], [0, 0, 2.22]]}, {"site": "Zn2", "mean": 1.98, "tensor": [[2.05, 0.12, 0], [-0.12, 2.05, 0], [0, 0, 1.84]]}, {"site": "S", "mean": -1.97, "tensor": [[-1.97, 0.11, 0.08], [0.11, -1.97, 0.08], [0.05, 0.05, -1.97]]}], "infrared_active_frequencies_cm-1": [97, 125, 130, 212, 232, 276, 293, 306, 353, 369], "permittivity_that_each_adds": [0.01, 0.02, 0.02, 0.11, 0.16, 1.46, 0.7, 0.0, 0.39, 0.1], "other_optical_frequencies_cm-1": [102, 292, 296, 319, 320], "highest_polar_longitudinal_frequency_cm-1": 395}, "ground_state": {"method": "r²SCAN", "program": "dft", "energy_above_hull_meV_per_atom": 17, "magnetic_order": "none"}, "notes_on_the_results": {"notes": ["Of the 2.99 that the ions add to the mean permittivity, 1.46 comes from the vibration at 276 cm⁻¹ (kinetic energy 72% S and 25% Zn), 0.70 from that at 293 cm⁻¹ (64% S, 21% Zn and 14% Mg) and 0.39 from that at 353 cm⁻¹ (55% Mg and 45% S). The lowest vibration that adds 0.1 or more is at 212 cm⁻¹ (64% Zn, 18% S and 18% Mg), and adds 0.11. The polar vibrations' mean frequency, weighted by what each adds and taken over inverse squares, is 282 cm⁻¹. That leaves out those under 212 cm⁻¹, which together add only 0.05.", "The lowest optical vibration's kinetic energy is 76% Zn and 19% S, and the highest one's 56% S and 44% Mg."]}, "run_times": {"this_property": ["r²SCAN DFPT Γ-point phonons, permittivity and Born charges with their ground state (8 atoms, 5×5×5 k-mesh, further k-points of its own for the field's response): 21 s on 16 vCPUs (AMD EPYC)."]}}